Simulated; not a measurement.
{"series": "Ions by the loss of L from Cr(CO)4L (L neutral), in the gas", "what_changes": "the ligand L", "about": "These values are gathered from the members' own records, and the series may have further members that aren't given here. A pair of members is compared in the methods that have both. The methods disagree on it if two put it in opposite orders, each by more than any stated margin, and it's otherwise too close to tell if one is within that margin. Signs are counted likewise. A percentage is null where the mean size is within the margin. Agreement between methods doesn't show that they're right.", "quantities": [{"quantity": "the threshold at 0 K of dissociative ionisation, in eV", "methods_and_checks": ["A threshold is the least energy that an electron has to bring for the parts at rest, with no barrier or resonance calculated, and a negative one means that the step gives out energy. Single points in PySCF, in a triple-zeta basis with diffuse functions (quadruple zeta for CCSD(T)), on ωB97X-D3(BJ) structures, with a shared spin–orbit shift and, unless the value is vertical, zero-point energy. A member may never have been made. Each ion has the lowest form that any start reached. Other isomers weren't searched for, and may lie lower. The check that follows covers only the members that are marked as within it. On 16 measured thresholds of dissociative ionisation (of halomethanes, three hydrides and three carbonyls), ωB97M-V is off by a mean of 0.25 eV (2.1%), which passes the limit of 3% that was set beforehand, as do its trends."], "members": [{"member": "e⁻ + Cr(C2H4)(CO)4 → Cr(CO)4⁺ + C2H4 + 2 e⁻ (L = C2H4, ethylene)", "note": "The methods disagree on the spin of Cr(CO)4⁺: the quartet is lower in PBE0-D3(BJ) and r²SCAN-D4, by up to 0.15 eV. The relaxed Cr(CO)4⁺ is taken as the sextet in every method. ωB97M-V lies 0.79 eV outside the other functionals' range for this value, so the main value is unsure. In smaller compounds of transition metals where it did so, CCSD(T) usually lay towards the others.", "ωB97M-V": 7.58, "PBE0-D3(BJ)": 8.37, "r²SCAN-D4": 9.2, "B2GP-PLYP-D3(BJ)": 9.48}, {"member": "e⁻ + Cr(C2Me2)(CO)4 → Cr(CO)4⁺ + MeC≡CMe + 2 e⁻ (L = C2Me2, 2-butyne)", "note": "The methods disagree on the spin of Cr(CO)4⁺: the quartet is lower in PBE0-D3(BJ) and r²SCAN-D4, by up to 0.15 eV. The relaxed Cr(CO)4⁺ is taken as the sextet in every method. ωB97M-V lies 0.84 eV outside the other functionals' range for this value, so the main value is unsure. In smaller compounds of transition metals where it did so, CCSD(T) usually lay towards the others.", "ωB97M-V": 8.18, "PBE0-D3(BJ)": 9.02, "r²SCAN-D4": 9.88, "B2GP-PLYP-D3(BJ)": 10.11}, {"member": "e⁻ + Cr(CO)5 → Cr(CO)4⁺ + CO + 2 e⁻ (L = CO, carbonyl)", "note": "It's within the check. The methods disagree on the spin of Cr(CO)4⁺: the quartet is lower in PBE0-D3(BJ) and r²SCAN-D4, by up to 0.15 eV. The relaxed Cr(CO)4⁺ is taken as the sextet in every method. ωB97M-V lies 0.88 eV outside the other functionals' range for this value, so the main value is unsure. In smaller compounds of transition metals where it did so, CCSD(T) usually lay towards the others.", "ωB97M-V": 7.79, "PBE0-D3(BJ)": 8.68, "r²SCAN-D4": 9.55, "B2GP-PLYP-D3(BJ)": 9.73}, {"member": "e⁻ + Cr(CO)4(N2) → Cr(CO)4⁺ + N2 + 2 e⁻ (L = N2, dinitrogen)", "note": "It's within the check. The methods disagree on the spin of Cr(CO)4⁺: the quartet is lower in PBE0-D3(BJ) and r²SCAN-D4, by up to 0.15 eV. The relaxed Cr(CO)4⁺ is taken as the sextet in every method. ωB97M-V lies 0.80 eV outside the other functionals' range for this value, so the main value is unsure. In smaller compounds of transition metals where it did so, CCSD(T) usually lay towards the others.", "ωB97M-V": 7.05, "PBE0-D3(BJ)": 7.86, "r²SCAN-D4": 8.75, "B2GP-PLYP-D3(BJ)": 8.94}, {"member": "e⁻ + Cr(CO)4(CNMe) → Cr(CO)4⁺ + CNMe + 2 e⁻ (L = CNMe, methyl isocyanide)", "note": "It's within the check. The methods disagree on the spin of Cr(CO)4⁺: the quartet is lower in PBE0-D3(BJ) and r²SCAN-D4, by up to 0.15 eV. The relaxed Cr(CO)4⁺ is taken as the sextet in every method. ωB97M-V lies 0.88 eV outside the other functionals' range for this value, so the main value is unsure. In smaller compounds of transition metals where it did so, CCSD(T) usually lay towards the others.", "ωB97M-V": 7.98, "PBE0-D3(BJ)": 8.86, "r²SCAN-D4": 9.72, "B2GP-PLYP-D3(BJ)": 10.01}, {"member": "e⁻ + Cr(CO)4(PF3) → Cr(CO)4⁺ + PF3 + 2 e⁻ (L = PF3, trifluorophosphine)", "note": "The methods disagree on the spin of Cr(CO)4⁺: the quartet is lower in PBE0-D3(BJ) and r²SCAN-D4, by up to 0.15 eV. The relaxed Cr(CO)4⁺ is taken as the sextet in every method. ωB97M-V lies 0.78 eV outside the other functionals' range for this value, so the main value is unsure. In smaller compounds of transition metals where it did so, CCSD(T) usually lay towards the others.", "ωB97M-V": 7.75, "PBE0-D3(BJ)": 8.52, "r²SCAN-D4": 9.35, "B2GP-PLYP-D3(BJ)": 9.66}, {"member": "e⁻ + Cr(CO)4(PH3) → Cr(CO)4⁺ + PH3 + 2 e⁻ (L = PH3, phosphine)", "note": "The methods disagree on the spin of Cr(CO)4⁺: the quartet is lower in PBE0-D3(BJ) and r²SCAN-D4, by up to 0.15 eV. The relaxed Cr(CO)4⁺ is taken as the sextet in every method. ωB97M-V lies 0.82 eV outside the other functionals' range for this value, so the main value is unsure. In smaller compounds of transition metals where it did so, CCSD(T) usually lay towards the others.", "ωB97M-V": 7.53, "PBE0-D3(BJ)": 8.35, "r²SCAN-D4": 9.14, "B2GP-PLYP-D3(BJ)": 9.57}, {"member": "e⁻ + Cr(CO)4(PMe3) → Cr(CO)4⁺ + PMe3 + 2 e⁻ (L = PMe3, trimethylphosphine)", "note": "The methods disagree on the spin of Cr(CO)4⁺: the quartet is lower in PBE0-D3(BJ) and r²SCAN-D4, by up to 0.15 eV. The relaxed Cr(CO)4⁺ is taken as the sextet in every method. ωB97M-V lies 0.86 eV outside the other functionals' range for this value, so the main value is unsure. In smaller compounds of transition metals where it did so, CCSD(T) usually lay towards the others.", "ωB97M-V": 8.07, "PBE0-D3(BJ)": 8.93, "r²SCAN-D4": 9.73, "B2GP-PLYP-D3(BJ)": 10.21}, {"member": "e⁻ + Cr(CO)4(NH3) → Cr(CO)4⁺ + NH3 + 2 e⁻ (L = NH3, ammine)", "note": "The methods disagree on the spin of Cr(CO)4⁺: the quartet is lower in PBE0-D3(BJ) and r²SCAN-D4, by up to 0.15 eV. The relaxed Cr(CO)4⁺ is taken as the sextet in every method. ωB97M-V lies 0.73 eV outside the other functionals' range for this value, so the main value is unsure. In smaller compounds of transition metals where it did so, CCSD(T) usually lay towards the others.", "ωB97M-V": 7.53, "PBE0-D3(BJ)": 8.26, "r²SCAN-D4": 9.12, "B2GP-PLYP-D3(BJ)": 9.48}, {"member": "e⁻ + Cr(CO)4(NMe3) → Cr(CO)4⁺ + NMe3 + 2 e⁻ (L = NMe3, trimethylamine)", "note": "The methods disagree on the spin of Cr(CO)4⁺: the quartet is lower in PBE0-D3(BJ) and r²SCAN-D4, by up to 0.15 eV. The relaxed Cr(CO)4⁺ is taken as the sextet in every method. ωB97M-V lies 0.72 eV outside the other functionals' range for this value, so the main value is unsure. In smaller compounds of transition metals where it did so, CCSD(T) usually lay towards the others.", "ωB97M-V": 7.67, "PBE0-D3(BJ)": 8.39, "r²SCAN-D4": 9.27, "B2GP-PLYP-D3(BJ)": 9.74}, {"member": "e⁻ + Cr(CO)4(NCMe) → Cr(CO)4⁺ + MeCN + 2 e⁻ (L = NCMe, acetonitrile)", "note": "The methods disagree on the spin of Cr(CO)4⁺: the quartet is lower in PBE0-D3(BJ) and r²SCAN-D4, by up to 0.15 eV. The relaxed Cr(CO)4⁺ is taken as the sextet in every method. ωB97M-V lies 0.78 eV outside the other functionals' range for this value, so the main value is unsure. In smaller compounds of transition metals where it did so, CCSD(T) usually lay towards the others.", "ωB97M-V": 7.55, "PBE0-D3(BJ)": 8.34, "r²SCAN-D4": 9.22, "B2GP-PLYP-D3(BJ)": 9.55}, {"member": "e⁻ + Cr(CO)4(OH2) → Cr(CO)4⁺ + H2O + 2 e⁻ (L = OH2, aqua)", "note": "The methods disagree on the spin of Cr(CO)4⁺: the quartet is lower in PBE0-D3(BJ) and r²SCAN-D4, by up to 0.15 eV. The relaxed Cr(CO)4⁺ is taken as the sextet in every method. ωB97M-V lies 0.68 eV outside the other functionals' range for this value, so the main value is unsure. In smaller compounds of transition metals where it did so, CCSD(T) usually lay towards the others.", "ωB97M-V": 7.23, "PBE0-D3(BJ)": 7.91, "r²SCAN-D4": 8.79, "B2GP-PLYP-D3(BJ)": 9.12}, {"member": "e⁻ + Cr(CO)4(SMe2) → Cr(CO)4⁺ + Me2S + 2 e⁻ (L = SMe2, dimethyl sulfide)", "note": "The methods disagree on the spin of Cr(CO)4⁺: the quartet is lower in PBE0-D3(BJ) and r²SCAN-D4, by up to 0.15 eV. The relaxed Cr(CO)4⁺ is taken as the sextet in every method. ωB97M-V lies 0.81 eV outside the other functionals' range for this value, so the main value is unsure. In smaller compounds of transition metals where it did so, CCSD(T) usually lay towards the others.", "ωB97M-V": 7.66, "PBE0-D3(BJ)": 8.47, "r²SCAN-D4": 9.31, "B2GP-PLYP-D3(BJ)": 9.73}], "agreement": {"margin": 0.05, "all methods": {"on_each_member's_sign": {"agree": 13, "disagree": 0}, "on_each_pair's_order": {"agree": 60, "disagree": 4, "too_close_to_tell": 14}}, "PBE0-D3(BJ) against ωB97M-V": {"on_each_member's_sign": {"agree": 13, "disagree": 0}, "on_each_pair's_order": {"agree": 65, "disagree": 0, "too_close_to_tell": 13}, "mean_difference": 0.799, "mean_absolute_difference_as_percent_of_the_mean_size": 10.4, "mean_absolute_difference_in_changes_between_members_as_percent_of_their_mean_size": 20.4}, "r²SCAN-D4 against ωB97M-V": {"on_each_member's_sign": {"agree": 13, "disagree": 0}, "on_each_pair's_order": {"agree": 66, "disagree": 0, "too_close_to_tell": 12}, "mean_difference": 1.65, "mean_absolute_difference_as_percent_of_the_mean_size": 21.6, "mean_absolute_difference_in_changes_between_members_as_percent_of_their_mean_size": 20.0}, "B2GP-PLYP-D3(BJ) against ωB97M-V": {"on_each_member's_sign": {"agree": 13, "disagree": 0}, "on_each_pair's_order": {"agree": 65, "disagree": 3, "too_close_to_tell": 10}, "mean_difference": 1.98, "mean_absolute_difference_as_percent_of_the_mean_size": 25.9, "mean_absolute_difference_in_changes_between_members_as_percent_of_their_mean_size": 26.5}}}, {"quantity": "the threshold at 0 K of dissociative attachment, with the electron on what remains, in eV", "methods_and_checks": ["A threshold is the least energy that an electron has to bring for the parts at rest, with no barrier or resonance calculated, and a negative one means that the step gives out energy. Single points in PySCF, in a triple-zeta basis with diffuse functions (quadruple zeta for CCSD(T)), on ωB97X-D3(BJ) structures, with a shared spin–orbit shift and, unless the value is vertical, zero-point energy. A member may never have been made. Each ion has the lowest form that any start reached. Other isomers weren't searched for, and may lie lower. Thresholds of attachment aren't checked against measurements."], "members": [{"member": "e⁻ + Cr(C2H4)(CO)4 → Cr(CO)4⁻ + C2H4 (L = C2H4, ethylene)", "note": "In the reference determinant of B2GP-PLYP-D3(BJ), Cr(CO)4⁻ is a mixture of spins (⟨S²⟩ is 0.96, against 0.75 for a pure doublet), which makes B2GP-PLYP-D3(BJ) less sure.", "ωB97M-V": -0.18, "PBE0-D3(BJ)": -0.33, "r²SCAN-D4": -0.51, "B2GP-PLYP-D3(BJ)": -0.15}, {"member": "e⁻ + Cr(C2Me2)(CO)4 → Cr(CO)4⁻ + MeC≡CMe (L = C2Me2, 2-butyne)", "note": "In the reference determinant of B2GP-PLYP-D3(BJ), Cr(CO)4⁻ is a mixture of spins (⟨S²⟩ is 0.96, against 0.75 for a pure doublet), which makes B2GP-PLYP-D3(BJ) less sure.", "ωB97M-V": 0.42, "PBE0-D3(BJ)": 0.32, "r²SCAN-D4": 0.17, "B2GP-PLYP-D3(BJ)": 0.48}, {"member": "e⁻ + Cr(CO)5 → Cr(CO)4⁻ + CO (L = CO, carbonyl)", "note": "In the reference determinant of B2GP-PLYP-D3(BJ), Cr(CO)4⁻ is a mixture of spins (⟨S²⟩ is 0.96, against 0.75 for a pure doublet), which makes B2GP-PLYP-D3(BJ) less sure.", "ωB97M-V": 0.03, "PBE0-D3(BJ)": -0.03, "r²SCAN-D4": -0.15, "B2GP-PLYP-D3(BJ)": 0.1}, {"member": "e⁻ + Cr(CO)4(N2) → Cr(CO)4⁻ + N2 (L = N2, dinitrogen)", "note": "In the reference determinant of B2GP-PLYP-D3(BJ), Cr(CO)4⁻ is a mixture of spins (⟨S²⟩ is 0.96, against 0.75 for a pure doublet), which makes B2GP-PLYP-D3(BJ) less sure.", "ωB97M-V": -0.71, "PBE0-D3(BJ)": -0.85, "r²SCAN-D4": -0.96, "B2GP-PLYP-D3(BJ)": -0.68}, {"member": "e⁻ + Cr(CO)4(CNMe) → Cr(CO)4⁻ + CNMe (L = CNMe, methyl isocyanide)", "note": "In the reference determinant of B2GP-PLYP-D3(BJ), Cr(CO)4⁻ is a mixture of spins (⟨S²⟩ is 0.96, against 0.75 for a pure doublet), which makes B2GP-PLYP-D3(BJ) less sure.", "ωB97M-V": 0.21, "PBE0-D3(BJ)": 0.15, "r²SCAN-D4": 0.01, "B2GP-PLYP-D3(BJ)": 0.38}, {"member": "e⁻ + Cr(CO)4(PF3) → Cr(CO)4⁻ + PF3 (L = PF3, trifluorophosphine)", "note": "In the reference determinant of B2GP-PLYP-D3(BJ), Cr(CO)4⁻ is a mixture of spins (⟨S²⟩ is 0.96, against 0.75 for a pure doublet), which makes B2GP-PLYP-D3(BJ) less sure.", "ωB97M-V": -0.02, "PBE0-D3(BJ)": -0.18, "r²SCAN-D4": -0.36, "B2GP-PLYP-D3(BJ)": 0.04}, {"member": "e⁻ + Cr(CO)4(PH3) → Cr(CO)4⁻ + PH3 (L = PH3, phosphine)", "note": "In the reference determinant of B2GP-PLYP-D3(BJ), Cr(CO)4⁻ is a mixture of spins (⟨S²⟩ is 0.96, against 0.75 for a pure doublet), which makes B2GP-PLYP-D3(BJ) less sure.", "ωB97M-V": -0.24, "PBE0-D3(BJ)": -0.36, "r²SCAN-D4": -0.57, "B2GP-PLYP-D3(BJ)": -0.06}, {"member": "e⁻ + Cr(CO)4(PMe3) → Cr(CO)4⁻ + PMe3 (L = PMe3, trimethylphosphine)", "note": "In the reference determinant of B2GP-PLYP-D3(BJ), Cr(CO)4⁻ is a mixture of spins (⟨S²⟩ is 0.96, against 0.75 for a pure doublet), which makes B2GP-PLYP-D3(BJ) less sure.", "ωB97M-V": 0.3, "PBE0-D3(BJ)": 0.22, "r²SCAN-D4": 0.02, "B2GP-PLYP-D3(BJ)": 0.58}, {"member": "e⁻ + Cr(CO)4(NH3) → Cr(CO)4⁻ + NH3 (L = NH3, ammine)", "note": "In the reference determinant of B2GP-PLYP-D3(BJ), Cr(CO)4⁻ is a mixture of spins (⟨S²⟩ is 0.96, against 0.75 for a pure doublet), which makes B2GP-PLYP-D3(BJ) less sure.", "ωB97M-V": -0.23, "PBE0-D3(BJ)": -0.44, "r²SCAN-D4": -0.59, "B2GP-PLYP-D3(BJ)": -0.15}, {"member": "e⁻ + Cr(CO)4(NMe3) → Cr(CO)4⁻ + NMe3 (L = NMe3, trimethylamine)", "note": "In the reference determinant of B2GP-PLYP-D3(BJ), Cr(CO)4⁻ is a mixture of spins (⟨S²⟩ is 0.96, against 0.75 for a pure doublet), which makes B2GP-PLYP-D3(BJ) less sure.", "ωB97M-V": -0.09, "PBE0-D3(BJ)": -0.32, "r²SCAN-D4": -0.44, "B2GP-PLYP-D3(BJ)": 0.11}, {"member": "e⁻ + Cr(CO)4(NCMe) → Cr(CO)4⁻ + MeCN (L = NCMe, acetonitrile)", "note": "In the reference determinant of B2GP-PLYP-D3(BJ), Cr(CO)4⁻ is a mixture of spins (⟨S²⟩ is 0.96, against 0.75 for a pure doublet), which makes B2GP-PLYP-D3(BJ) less sure.", "ωB97M-V": -0.21, "PBE0-D3(BJ)": -0.37, "r²SCAN-D4": -0.49, "B2GP-PLYP-D3(BJ)": -0.08}, {"member": "e⁻ + Cr(CO)4(OH2) → Cr(CO)4⁻ + H2O (L = OH2, aqua)", "note": "In the reference determinant of B2GP-PLYP-D3(BJ), Cr(CO)4⁻ is a mixture of spins (⟨S²⟩ is 0.96, against 0.75 for a pure doublet), which makes B2GP-PLYP-D3(BJ) less sure.", "ωB97M-V": -0.53, "PBE0-D3(BJ)": -0.79, "r²SCAN-D4": -0.92, "B2GP-PLYP-D3(BJ)": -0.51}, {"member": "e⁻ + Cr(CO)4(SMe2) → Cr(CO)4⁻ + Me2S (L = SMe2, dimethyl sulfide)", "note": "In the reference determinant of B2GP-PLYP-D3(BJ), Cr(CO)4⁻ is a mixture of spins (⟨S²⟩ is 0.96, against 0.75 for a pure doublet), which makes B2GP-PLYP-D3(BJ) less sure.", "ωB97M-V": -0.11, "PBE0-D3(BJ)": -0.24, "r²SCAN-D4": -0.39, "B2GP-PLYP-D3(BJ)": 0.1}], "agreement": {"margin": 0.05, "all methods": {"on_each_member's_sign": {"agree": 7, "disagree": 3, "too_close_to_tell": 3}, "on_each_pair's_order": {"agree": 60, "disagree": 4, "too_close_to_tell": 14}}, "PBE0-D3(BJ) against ωB97M-V": {"on_each_member's_sign": {"agree": 11, "disagree": 0, "too_close_to_tell": 2}, "on_each_pair's_order": {"agree": 67, "disagree": 0, "too_close_to_tell": 11}, "mean_difference": -0.143, "mean_absolute_difference_as_percent_of_the_mean_size": 56.7, "mean_absolute_difference_in_changes_between_members_as_percent_of_their_mean_size": 20.4}, "r²SCAN-D4 against ωB97M-V": {"on_each_member's_sign": {"agree": 9, "disagree": 0, "too_close_to_tell": 4}, "on_each_pair's_order": {"agree": 67, "disagree": 0, "too_close_to_tell": 11}, "mean_difference": -0.294, "mean_absolute_difference_as_percent_of_the_mean_size": 116.5, "mean_absolute_difference_in_changes_between_members_as_percent_of_their_mean_size": 20.6}, "B2GP-PLYP-D3(BJ) against ωB97M-V": {"on_each_member's_sign": {"agree": 9, "disagree": 2, "too_close_to_tell": 2}, "on_each_pair's_order": {"agree": 65, "disagree": 4, "too_close_to_tell": 9}, "mean_difference": 0.117, "mean_absolute_difference_as_percent_of_the_mean_size": 46.3, "mean_absolute_difference_in_changes_between_members_as_percent_of_their_mean_size": 27.0}}}, {"quantity": "the threshold at 0 K of dissociative attachment, with the electron on what is lost, in eV", "methods_and_checks": ["A threshold is the least energy that an electron has to bring for the parts at rest, with no barrier or resonance calculated, and a negative one means that the step gives out energy. Single points in PySCF, in a triple-zeta basis with diffuse functions (quadruple zeta for CCSD(T)), on ωB97X-D3(BJ) structures, with a shared spin–orbit shift and, unless the value is vertical, zero-point energy. A member may never have been made. Each ion has the lowest form that any start reached. Other isomers weren't searched for, and may lie lower. Thresholds of attachment aren't checked against measurements."], "members": [{"member": "e⁻ + Cr(CO)4(CNMe) → Cr(CO)4 + CNMe⁻ (as loosely held pieces) (L = CNMe, methyl isocyanide)", "note": "CNMe⁻ has 1 stretched or broken N–C bond (3.40 Å). Without the long bond, its pieces are CN (Hirshfeld charge -0.92) and CH3 (Hirshfeld charge -0.08). So this value isn't comparable with an intact ion's.", "ωB97M-V": 1.96, "PBE0-D3(BJ)": 2.28, "r²SCAN-D4": 2.12, "B2GP-PLYP-D3(BJ)": 2.29}, {"member": "e⁻ + Cr(CO)4(PF3) → Cr(CO)4 + PF3⁻ (L = PF3, trifluorophosphine)", "ωB97M-V": 1.85, "PBE0-D3(BJ)": 1.84, "r²SCAN-D4": 1.82, "B2GP-PLYP-D3(BJ)": 2.11}], "agreement": {"margin": 0.05, "all methods": {"on_each_member's_sign": {"agree": 2, "disagree": 0}, "on_each_pair's_order": {"agree": 1, "disagree": 0}}, "PBE0-D3(BJ) against ωB97M-V": {"on_each_member's_sign": {"agree": 2, "disagree": 0}, "on_each_pair's_order": {"agree": 1, "disagree": 0}, "mean_difference": 0.155, "mean_absolute_difference_as_percent_of_the_mean_size": 8.7, "mean_absolute_difference_in_changes_between_members_as_percent_of_their_mean_size": 300.0}, "r²SCAN-D4 against ωB97M-V": {"on_each_member's_sign": {"agree": 2, "disagree": 0}, "on_each_pair's_order": {"agree": 1, "disagree": 0}, "mean_difference": 0.065, "mean_absolute_difference_as_percent_of_the_mean_size": 5.0, "mean_absolute_difference_in_changes_between_members_as_percent_of_their_mean_size": 172.7}, "B2GP-PLYP-D3(BJ) against ωB97M-V": {"on_each_member's_sign": {"agree": 2, "disagree": 0}, "on_each_pair's_order": {"agree": 1, "disagree": 0}, "mean_difference": 0.295, "mean_absolute_difference_as_percent_of_the_mean_size": 15.5, "mean_absolute_difference_in_changes_between_members_as_percent_of_their_mean_size": 63.6}}}]}